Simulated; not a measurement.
{"formula": "HfAgZn2", "space_group": "Cmcm", "property": "orbital make-up of the electronic states", "method": {"name": "r²SCAN, with Löwdin's projections of the states", "program": "our DFT code", "known_error": "In our tests on 61 crystals, our DFT code and VASP agreed within 0.05 eV on a centre and 1 point on a share nine times in ten, but another choice of orbitals often changes a share by 10 to 60% of itself, and typically moves a centre by 0.1 eV, or by 0.3 for an early metal's d and 0.7 for a metal's p."}, "notes": ["Our DFT code projects the states on free atoms' orbitals, made orthogonal by Löwdin's method, and our own script averages over energy, so counts and shares are approximate.", "A shell's centre is the mean energy of the middle 80% of its filled states, over all its element's atoms, and its marks are the means around their 10% and 90% points. Its count includes its share of the bonds, so a formally empty shell has one too.", "In our tests against measurement (in arXiv:1505.05245 and arXiv:2007.11150), r²SCAN put the d states of Zn and Cd 1.6 to 3.2 eV too high.", "Energies are from the Fermi level, and states are counted down to −12 eV, or −17 for Hf 5d and Zn 3d. A shell may have gaps between its marks, so its centre is a mean and needn't be a level. Weight in a distant band can pull a mark far out, and the centre too.", "Densities of states are of both spins, and are converged to about 5%, except beside narrow peaks and in dips. Those at the Fermi level are averaged over about 0.1 eV, so beside a steep edge they take in its tail.", "The rest of the states lies in shells that aren't named, such as most elements' outer s, or in no orbital, as between the atoms. Most metals' empty p shells aren't projected on, so their neighbours' counts and shares take in part of that weight.", "These states are calculated without spin–orbit coupling, which would split Hf 5d."], "structure": {"cell": {"a": 4.286, "b": 9.923, "c": 6.281}, "sites": [["Hf", "4c", 0, 0.0816, 0.25], ["Ag", "4c", 0, 0.7945, 0.25], ["Zn", "8f", 0, 0.3811, 0.0514]], "relaxed_in": "r²SCAN", "starting_structure": "a guess, made by putting other elements into a known structure and scaling its cell"}, "values": {"filled_shells": {"Hf 5d": {"electrons_per_atom": 3.5, "centre_eV": -1.85, "lower_mark_eV": -6.2, "upper_mark_eV": -0.2}, "Ag 4d": {"electrons_per_atom": 9.7, "centre_eV": -5.43, "lower_mark_eV": -6.9, "upper_mark_eV": -4.4}, "Zn 3d": {"electrons_per_atom": 9.9, "centre_eV": -7.37, "lower_mark_eV": -7.8, "upper_mark_eV": -6.5}}, "states_at_the_fermi_level_per_eV_per_atom": 0.52, "mean_states_per_eV_per_atom_in_ranges_from_the_fermi_level": {"−1.5 to 0 eV": 0.58, "−0.3 to 0 eV": 0.73, "0 to 0.3 eV": 0.35, "0 to 1.5 eV": 0.35}, "shares_at_the_fermi_level_percent": {"Hf 5d": 65, "Ag 4d": 3, "Zn 3d": 2, "the rest": 30}, "states_at_the_fermi_level_per_eV_per_atom_of_its_element": {"Hf 5d": 1.36, "Ag 4d": 0.064, "Zn 3d": 0.016}}, "ground_state": {"method": "r²SCAN", "program": "our DFT code", "energy_above_hull_meV_per_atom": 127, "magnetic_order": "none"}, "notes_on_the_results": {"notes": ["Within 1.5 eV of the Fermi level the density of states, per eV and atom and averaged over about 0.1 eV, is highest (0.83) at −0.30 eV. It stays above half of that from −0.97 to +0.08 eV. Within 1.5 eV of the Fermi level it is lowest (0.22) at +0.40 eV."]}, "run_times": {"this_property": ["Our DFT code, r²SCAN single point with density of states (8 atoms, 486 k-points, 3,179-point k-mesh for the density of states): 33 s on 16 vCPUs (AMD EPYC)."]}}